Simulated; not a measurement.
{"step": "Ni(Me-amd)2* → Ni(Me-amd)* + Me-amd*", "covered_by": "Si*, 4 in the cell, or 2.6 a nm²", "abbreviations": {"Me-amd": "N,N'-dimethylacetamidinate, C4H9N2"}, "face": "NiSi(111)", "about": "Part of a network of reactions for the thermal atomic layer deposition of NiSi on itself. The slab was cut from the crystal at rev-vdW-DF2's lattice (a = 5.156, b = 3.364, c = 5.600 Å), and is 8.2 Å thick, with its lowest 57% of atoms held and Ni and Si outermost. In rev-vdW-DF2 it had the lowest surface energy, by only 1 to 3%, of 39 endings of 9 low-index faces that aren't polar, each in its smallest cell, at chemical potentials midway between those of the film's equilibria with its two neighbouring solids. In rev-vdW-DF2's tests of this slab with Cl, CO and an adatom, a finer k-mesh than the energies' moved an energy of adsorption by up to 0.01 eV (0.8%), a wider cell (where the site was the same) by 0.009 eV (0.7%), and more held layers by 0.03 eV (2.3%), where the percentages are of those energies' mean size.", "method": "Plane-wave PAW DFT in our DFT code. rev-vdW-DF2 made the structures and vibrations, from starts that learned potentials proposed, and r²SCAN+rVV10, optB88-vdW and RPBE are single points on those structures. optB88-vdW is close kin to rev-vdW-DF2, so their agreement shows little. RPBE has no dispersion, so it binds large fragments too weakly, to the slab and to each other. A star marks what is adsorbed. Energies are electronic, with no zero-point energy unless they say so. PET-MAD ran with D3 dispersion. The slab is Ni56Si64, with its lowest 68 atoms held, in a cell of 1.54 nm² by 27.5 Å, with a dipole correction. Its k-mesh is 2×2 shifted for structures and 3×3 shifted for energies, which are extrapolated from a Gaussian smearing of 0.2 eV. Each energy had a search for lower electronic states. rev-vdW-DF2's also tested for a magnet, and the other methods have spin only where it found one. In a bond or a structure the slab's atoms are marked (s) and the layer's (l), and z is from the slab's highest atom under the layer alone. Atoms count as bonded within 1.22 times the sum of their covalent radii plus 0.1 Å, and hollows of different stacking aren't told apart. Wavenumbers are with the slab held still, so by the reduced mass the stretch of a bond to one of its atoms is too low, by up to about half where that atom is much the lighter. The layer is held still too, so the stretch of a heavy atom's bond to one of its light atoms can be several times too low. The layer serves as the surface. Its atoms stay near their places in the lowest arrangement found in which all touch the slab, and none of the slab's moves by over about 1.8 Å. Each energy is taken against that layer alone. Whatever the equation names is added to the whole layer. Whether such a layer would form, or last at a process's temperature, isn't tested here. Each reactant and product is at its lowest found, in a cell of its own with the whole layer.", "the_layer_alone_in_rev-vdW-DF2": {"copies_by_their_bonds": {"Si to 2 Ni and 3 Si": 4}}, "search": "The learned potential PET-MAD began 32 scans, and refined the lowest. Another search began from a low pose of Ni(Me-amd)2* that DFT had relaxed. DFT tried only the lowest few paths, and a lower one may exist. Moves between sites are taken to be faster than the step.", "known_errors": ["Against 15 barriers of small molecules on Ru, Rh, Ir and NiAl, derived from measurements (three are those of functionals that match molecular beams, one of them RPBE), the mean absolute error was 0.41 eV (46% of the mean size) in rev-vdW-DF2, 0.50 (55%) in r²SCAN+rVV10, 0.35 (39%) in optB88-vdW and 0.16 (18%) in RPBE. On average rev-vdW-DF2 put the 7 from the gas 0.56 eV (77%) too low, the 5 splittings on the surface 0.29 eV (31%) too low and the 3 recombinations 0.28 eV (22%) too high. In rev-vdW-DF2, 29 differences between them of over 0.2 eV (0.87 on average) were 58% off, and 86% had the right sign. So rev-vdW-DF2 missed our pass mark (0.2 eV and 25%, with differences under 50% off and 85% right in sign). RPBE met it. Trends between faces are barely tested. No measured case had a halogen, a precursor or a large ligand, or was on Mo or a silicide.", "In all 26 whole reactions that were checked against tabulated enthalpies (of metal halides, carbonyls and RuO₄), all four methods put the way from the gaseous precursor to the film too far uphill, by a mean 1.6 to 1.9 eV a molecule (47% to 57% of the mean size). Their spread doesn't show this error, and how it's shared among the steps is unknown.", "That check is of clean faces. Among spectators only two values were checked, water's binding among O on Ru and CO's barrier to burning among O on Rh (with 0.44 of a layer, against the measured 0.5), and the mean absolute error was 0.18 eV (20% of the mean size) in rev-vdW-DF2, 0.33 (37%) in r²SCAN+rVV10, 0.18 (21%) in optB88-vdW and 0.27 (30%) in RPBE. These are too few for a pass.", "A lower arrangement may exist. A fragment that is no step's reactant has seldom had such a start.", "Of 161 random states and tops on covered faces, a search twice as long from another seed found one lower by over 0.1 eV for 29 (18%), by 1.12 eV at most, and only a higher one for 25. It found one for 1 of the 2 that had none.", "In 14 random cases with no spin in the narrower cells, VASP's r²SCAN+rVV10 gave the saddles' heights over their two ends within 0.008 eV of this program's on average (1.0% of their mean size), and 0.04 eV at worst."], "outcome": "The top is a saddle that was converged on DFT's forces, with a negative curvature along its mode. DFT relaxations from its two sides gave the structures before and after it. Those could stop at 0.05 eV/Å, so either may be a shelf and no true minimum.", "top_above_the_reactants_eV": {"covered": {"rev-vdW-DF2": 0.1, "r²SCAN+rVV10": 0.12, "optB88-vdW": 0.1, "RPBE": -0.02, "range": "0.14 eV, of values near zero (0.02 eV without RPBE)"}, "clean": {"rev-vdW-DF2": 0.2, "r²SCAN+rVV10": 0.25, "optB88-vdW": 0.21, "RPBE": 0.15}}, "top_above_the_free_molecule_eV": {"covered": {"rev-vdW-DF2": -4.2, "r²SCAN+rVV10": -4.43, "optB88-vdW": -4.36, "RPBE": -2.19, "range": "2.24 eV, 59% of their mean size (0.23 eV without RPBE)", "signs": "agree"}, "clean": {"rev-vdW-DF2": -4.67, "r²SCAN+rVV10": -5.09, "optB88-vdW": -4.75, "RPBE": -2.2}}, "rise_of_the_top_from_the_clean_face_eV": {"rev-vdW-DF2": 0.47, "r²SCAN+rVV10": 0.65, "optB88-vdW": 0.4, "RPBE": 0.02, "range": "0.63 eV, 164% of their mean size (0.25 eV without RPBE)", "signs": "too near zero to tell"}, "rates": {"about": "By transition-state theory, at kT/h over the highest in free energy of the top and the two sides, with no tunnelling, diffusion or count of equivalent paths. Where two fragments meet, a constant is per site, and is to be multiplied by both coverages. The adsorbate's atoms vibrate harmonically on a rigid slab, with imaginary modes and those under 50 cm⁻¹ raised to that, which understates the entropy of what is loosely bound. They leave out the layer's own vibrations and the entropy of its arrangements. The products apart have no energy here, so no rise to them is counted.", "°C": [200, 300, 400], "forward": {"rev-vdW-DF2_zero_point_change_to_the_top_eV": -0.02, "rev-vdW-DF2_prefactor_over_the_top_at_300_°C_per_s": "4.1e+12", "log10_rate_constant_per_s": {"rev-vdW-DF2": [11.7, 11.8, 12.0], "r²SCAN+rVV10": [11.4, 11.7, 11.8], "optB88-vdW": [11.7, 11.9, 12.0], "RPBE": [12.9, 12.9, 12.9], "range": [1.5, 1.2, 1.1], "range_without_RPBE": [0.3, 0.2, 0.2]}}, "from_the_gas": {"about": "Of an ideal gas that is trapped at every collision, and then either leaves or takes this step, on 15 sites a nm².", "collisions_per_site_and_s_at_10_Pa": [5300.0, 4800.0, 4500.0], "log10_chance_per_collision": {"rev-vdW-DF2": [0.0, 0.0, 0.0], "r²SCAN+rVV10": [0.0, 0.0, 0.0], "optB88-vdW": [0.0, 0.0, 0.0], "RPBE": [0.0, 0.0, 0.0], "range": [0.0, 0.0, 0.0], "range_without_RPBE": [0.0, 0.0, 0.0]}}}, "in_rev-vdW-DF2": {"apart": {"Ni(Me-amd)2*": "Ni to 3 Si; N to 1 Si (×2)"}, "along_the_path": {"before": {"eV_against_the_top_on_the_structures_mesh": -0.1, "parting_Ni1–N27_Å": 2.08, "bonded": "Ni to 3 Si; N to 1 Si (×2)"}, "top": {"eV_against_the_top_on_the_structures_mesh": 0.0, "parting_Ni1–N27_Å": 2.59, "bonded": "Ni to 1 Ni and 4 Si; N to 1 Si (×2)"}, "after": {"eV_against_the_top_on_the_structures_mesh": -1.04, "parting_Ni1–N27_Å": 4.73, "bonded": "Ni to 4 Si; N to 1 Si (×3)"}}, "at_the_top": {"bonds_to_the_slab_Å": {"Ni1–Si(s)": [2.27, 2.27, 2.29], "Ni1–Ni(s)": [2.78], "Ni1–Si(l)": [2.8], "N6–Si(l)": [1.81], "N21–Si(l)": [1.79]}, "own_bonds_Å": {"C2–N6": 1.47, "N6–C7": 1.36, "C7–C8": 1.5, "Ni1–N12": 1.96, "C7–N12": 1.31, "N12–C13": 1.46, "C17–N21": 1.46, "N21–C22": 1.38, "C22–C23": 1.51, "C22–N27": 1.3, "N27–C28": 1.46}, "bader_charge_e": -1.5, "bader_charges_e": {"Ni1": -0.09, "C2": 0.33, "N6": -1.42, "C7": 1.03, "C8": 0.01, "N12": -1.12, "C13": 0.32, "C17": 0.34, "N21": -1.43, "C22": 1.02, "C23": 0.01, "N27": -1.11, "C28": 0.34}, "work_function_eV": {"the_layer_alone": 4.86, "with_it": 3.35}, "wavenumbers_cm-1": "45i 47 55 62 81 88 95 98 114 128 132 148 157 165 170 186 211 212 217 245 251 260 287 294 313 328 371 379 390 517 522 543 559 612 641 803 824 948 968 999 1001 1023 1025 1070 1071 1092 1093 1106 1112 1118 1138 1160 1176 1306 1344 1347 1350 1378 1387 1411 1412 1415 1421 1425 1431 1436 1439 1441 1444 1452 1454 1455 1459 1536 1555 2883 2889 2910 2913 2940 2943 2945 2952 2970 2979 2984 2997 3002 3005 3007 3033 3062 3080", "structure_Å": "Ni1 0.00 0.00 0.95; C2 -3.56 -1.89 3.22; H3 -3.25 -2.06 4.26; H4 -3.63 -2.87 2.72; H5 -4.57 -1.44 3.20; N6 -2.57 -1.07 2.50; C7 -2.07 0.07 3.04; C8 -2.75 0.69 4.22; H9 -2.07 0.79 5.08; H10 -3.64 0.14 4.54; H11 -3.07 1.71 3.95; N12 -1.02 0.64 2.50; C13 -0.57 1.92 3.04; H14 -1.35 2.70 2.97; H15 -0.27 1.83 4.10; H16 0.30 2.27 2.47; C17 3.75 3.03 3.14; H18 2.97 3.67 3.60; H19 4.50 2.79 3.91; H20 4.24 3.63 2.36; N21 3.17 1.84 2.53; C22 2.57 0.86 3.29; C23 2.74 0.95 4.79; H24 2.51 1.97 5.15; H25 2.09 0.25 5.31; H26 3.79 0.74 5.07; N27 1.92 -0.09 2.69; C28 1.48 -1.26 3.44; H29 1.23 -2.06 2.74; H30 0.57 -1.05 4.04; H31 2.26 -1.64 4.12; Si(s) -1.50 0.18 -0.74; Ni(s) -0.45 2.25 -0.62; Si(s) 1.45 1.03 -0.46; Si(s) 1.14 -1.53 -0.32; Si(l) -2.35 -1.51 0.75; Si(l) 3.38 1.50 0.78"}}, "run_times": ["a search for a fragment's layers with the learned potential PET-MAD (148 atoms): 4,664 s on 16 vCPUs (AMD EPYC).", "anneals by molecular dynamics, and relaxations with a learned potential, and not DFT (124 atoms): 151 s on one shared H100.", "relaxations with a learned potential, and not DFT (124 atoms): 2 s on one shared H100.", "rev-vdW-DF2 relaxation of a slab in our DFT code, 2 runs (124 atoms): 128 to 141 s each on 16 vCPUs (AMD EPYC).", "rev-vdW-DF2 single point on a slab in our DFT code, with a search for lower electronic states, 4 runs (124 to 155 atoms): 51 to 998 s each on 16 vCPUs (AMD EPYC, Intel Xeon).", "a search for a fragment's poses with the learned potential PET-MAD (155 atoms): 2,511 s on 16 vCPUs (AMD EPYC).", "a search for a step's saddles with the learned potential PET-MAD, 3 runs (155 atoms): 3,004 to 4,908 s each on 16 vCPUs (AMD EPYC, Intel Xeon).", "rev-vdW-DF2 search for a saddle and its ends in our DFT code, with the learned potential PET-MAD choosing the steps, 3 runs (155 atoms): 2,321 to 11,930 s each on 16 vCPUs (Intel Xeon).", "r²SCAN+rVV10 single point on a slab in our DFT code, with a search for lower electronic states, 2 runs (124 to 155 atoms): 276 to 375 s each on 16 vCPUs (AMD EPYC).", "optB88-vdW single point on a slab in our DFT code, with a search for lower electronic states, 2 runs (124 to 155 atoms): 141 to 151 s each on 16 vCPUs (AMD EPYC, Intel Xeon).", "RPBE single point on a slab in our DFT code, with a search for lower electronic states, 2 runs (124 to 155 atoms): 109 to 117 s each on 16 vCPUs (AMD EPYC, Intel Xeon).", "rev-vdW-DF2 force constants of an adsorbate by finite differences in our DFT code, 6 runs (155 atoms): 1,480 to 4,036 s each on 16 vCPUs (Intel Xeon)."]}